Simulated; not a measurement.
{"material": "amorphous C₈₂H₁₈ at 2.378 g/cm³", "nominal_atomic_percent": {"C": 82.0, "H": 18.0}, "how_its_cells_were_made": "Learned potentials (NEPs) cooled 6 melts of about 111 atoms (starting temperature 4000 K) at 35 to 560 K/ps, at the stated density. Of several coolings of each, the amorphous one of lowest energy was annealed by the learned potential PET-MAD. The amorphous ones were 5 from NEP89. VASP, in r²SCAN+rVV10 without spin, then relaxed each glass's atoms at 0 K. Springs hindered gas molecules from forming while it was hot. The density is an input. So fast a quench leaves far more dangling bonds than a real film has, and the composition may really crystallise or unmix.", "remarks": ["Some of these results are doubtful; see the notes after them."], "cells": 5, "density": {"method": "It's an input.", "g_per_cm3": 2.38}, "pressure": {"method": "The static pressure at that density, in r²SCAN+rVV10 by our DFT code.", "known_error": "It was within 1.5 GPa of VASP's in 19 films. It depends on the quench, and isn't a prediction of a deposited film's stress.", "gpa": 5.0}, "thermal_conductivity": {"method": "Calculated by the harmonic theory of Allen and Feldman, in r²SCAN+rVV10 without spin, by our plane-wave PAW DFT code. That relaxed each cell's atoms again at its volume, to 0.003 eV/Å, and found its force constants by perturbation theory, at 500 eV and the k-point (¼, ¼, ¼). They were interpolated to 4×4×4 wavevectors. The long-ranged forces of the Born charges are left out in every cell, where the filled and empty levels at that k-point, which may be a defect's, lie within 0.5 eV, and the levels there are smeared by 0.05 eV. A mode's diffusivity sums its couplings to the others by the heat flux, and we gave that sum's delta function a Gaussian's standard deviation of 2.8 to 2.9 meV, which is four spacings of the lower half of the modes. The modes have Bose–Einstein statistics, and the structure is frozen at every temperature. Anharmonicity, the long free paths of sound waves, any electrons' heat and a film's interfaces are left out.", "known_error": "It failed its check, and can read far too low. For 17 films of silicon nitride, silicon and carbon at room temperature, it gave a median 0.7 of the measured value, and 0.4 to 1.0 for eight in ten. It told them apart no better than one constant does. Hydrogenated silicon came out at a third of the measured value, and a bulk diamond-like carbon at under a tenth. Three carbon films read 0.8 to 1.5 at room temperature, and 0.4 to 0.9 at 100 K.", "numerical_tests": "In tests on ten networks' cells, more k-points moved the value at 300 K by 1% or less, and the Born charges' forces by up to 3%. Twice the atoms raised silicon's by 11%. VASP's force constants, with our own sum, agreed within about 1% in one cell.", "cautions": ["Some of these results are doubtful; see the notes after them."], "at_300_k_w_per_m_k": 1.63, "its_standard_error_over_the_cells": 0.03, "by_cell_at_300_k_w_per_m_k": {"1": 1.73, "2": 1.61, "3": 1.69, "4": 1.58, "5": 1.55}, "thermal_diffusivity_at_300_k_mm2_per_s": 0.872, "by_temperature_w_per_m_k": {"100 K": 0.405, "150 K": 0.743, "200 K": 1.08, "250 K": 1.38, "300 K": 1.63, "400 K": 2.02, "500 K": 2.28, "600 K": 2.46}, "notes_on_the_results": {"cautions": ["In every cell, halving or doubling the Gaussian changes the value at 100 K by 20 to 31%."]}}, "minimum_thermal_conductivity": {"method": "Cahill and Pohl's formula, for comparison, with the speeds of sound from Voigt's averages of VASP's r²SCAN+rVV10 elastic constants. For those a learned potential proposed how the ions follow a strain.", "known_error": "For 17 films, the value at 300 K was a median 0.75 of the measured one, and 0.55 to 1.5 for eight in ten. It told them apart no better than one constant does.", "longitudinal_and_transverse_speeds_km_per_s": [12.5, 7.28], "at_300_k_w_per_m_k": 1.9, "at_high_temperature_w_per_m_k": 4.1}, "thermodynamics": {"method": "Our harmonic sums over the same r²SCAN+rVV10 modes of our DFT code, at constant volume.", "known_error": "They weren't checked against measurements. They leave out anharmonicity, expansion, the glass transition and the configurational entropy.", "heat_capacity_j_per_g_k": {"100 K": 0.114, "150 K": 0.258, "200 K": 0.429, "250 K": 0.609, "300 K": 0.787, "400 K": 1.11, "500 K": 1.38, "600 K": 1.58}, "vibrational_entropy_at_300_k_j_per_k_and_mole_of_atoms": 4.58, "zero_point_energy_mev_per_atom": 194.0}, "vibrations": {"method": "Our sums over the same harmonic r²SCAN+rVV10 modes and Allen–Feldman diffusivities of our DFT code, with the cells pooled. A participation ratio is 1 where all atoms share a mode's energy equally.", "known_error": "They weren't checked against measurements. In four cells of various glasses, VASP's wavenumbers agreed within about 5 cm⁻¹ (root mean square). So small a cell describes the lowest band poorly, and overstates a localised mode's participation ratio.", "columns": ["per cent of the modes", "their mean diffusivity in mm²/s", "per cent of the conductivity at 300 K", "their mean participation ratio at Γ"], "by_wavenumber_per_cm": {"0 to 200": [2.2, 2.179, 17.1, 0.38], "200 to 400": [9.4, 1.076, 30.6, 0.42], "400 to 600": [13.2, 0.87, 26.2, 0.45], "600 to 800": [15.3, 0.712, 16.9, 0.46], "800 to 1000": [12.9, 0.51, 6.3, 0.36], "1000 to 1200": [13.3, 0.306, 2.2, 0.31], "1200 to 1400": [15.6, 0.134, 0.6, 0.23], "1400 to 1600": [9.7, 0.062, 0.1, 0.11], "1600 to 1800": [2.1, 0.019, 0.0, 0.05], "1800 to 2000": [0.2, 0.0, 0.0, 0.02], "2000 to 2200": [0.1, 0.0, 0.0, 0.02], "2600 to 2800": [0.1, 0.0, 0.0, 0.01], "2800 to 3000": [0.7, 0.001, 0.0, 0.01], "3000 to 3200": [3.7, 0.002, 0.0, 0.01], "3200 to 3400": [1.5, 0.0, 0.0, 0.01]}}, "notes_on_the_results": {"remarks": ["1 of the 6 melts ended with crystallites or stacked layers, and is left out."]}, "run_times": ["r²SCAN+rVV10 relaxation, perturbation theory and Allen–Feldman sums in our DFT code, 5 runs (111 to 112 atoms): 305 to 381 s each on 16 vCPUs (AMD EPYC)."]}